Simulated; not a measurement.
{"formula": "YbPd", "space_group": "Pnma", "property": "Bader charges", "method": {"name": "r²SCAN, with Bader's analysis of the density", "program": "our DFT code", "known_error": "In our tests on over 100 crystals, our DFT code's and VASP's mean charges of an element differed by 0.01 e in the median, and by about 0.3 e at most, in perchlorates, where our DFT code's match a calculation with all the electrons."}, "notes": ["A Bader charge is not an oxidation state: in a salt it's usually smaller, and in an alloy it also counts how the atoms share the space.", "Our own script averages the atoms' charges, and gives any maximum of the density on a bond between two like atoms of a non-metal or metalloid to those atoms.", "Electrons between the atoms, as in an electride, count as an atom's unless the density has a maximum there.", "The values leave out spin–orbit coupling.", "The remaining notes are on the crystal's structure and ground state.", "r²SCAN binds trivalent Yb too weakly, by about 0.6 eV for each Yb atom beyond its usual error, and divalent YbCl₂ by 0.4, in our tests against measurement. It also puts Yb's filled 4f levels too high, which narrows the gap of a compound of divalent Yb or closes it."], "caution": "The crystal's structure or ground state is in some doubt; see the notes after the results.", "structure": {"cell": {"a": 7.146, "b": 4.365, "c": 5.658}, "sites": [["Yb", "4c", 0.1812, 0.25, 0.1382], ["Pd", "4c", 0.0392, 0.25, 0.6485]], "relaxed_in": "r²SCAN", "starting_structure": "a calculated one from the Materials Project"}, "values": {"mean_charges_e": {"Yb": 1.37, "Pd": -1.37}, "mean_basin_volumes_Å3": {"Yb": 17.1, "Pd": 27.0}}, "ground_state": {"method": "r²SCAN", "program": "our DFT code", "energy_above_hull_meV_per_atom": 0, "magnetic_order": "antiferromagnetic", "kind_of_order_is_decided_in_this_method": false}, "notes_on_the_results": {"notes": ["The remaining notes are on the crystal's structure and ground state.", "The magnetic order is undecided, since the lowest states are too close to rank with confidence. DFT often gives a metal weak moments that the real one lacks, so this one's may not be real.", "Spin–orbit coupling takes the ground state's density of states at the Fermi level from 2.11 to 4.19 per eV per atom. So large a change may come from a sharp peak, and is then unreliable.", "Spin–orbit coupling takes the ground state's largest spin moment from 0.31 to 0.19 μB."]}, "run_times": {"this_property": ["Our DFT code, r²SCAN single point with Bader charges (16 atoms, 240 k-points, spin-polarised): 3.8 min on 16 vCPUs (AMD EPYC)."]}}